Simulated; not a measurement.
{"formula": "La4AuSe2S", "space_group": "P2/m", "property": "optical response and colour of a metal", "method": {"name": "r²SCAN+rVV10", "program": "dft", "known_error": "In our tests on 21 metals, its reflectance near 633 nm missed the measured one by 4 percentage points in the median, but by 19 to 28 in copper, TiN and AuAl₂, and in an earlier test by 38 in VN."}, "notes": ["The spectrum is that of independent particles, without local fields or spin–orbit coupling. The free electrons' damping isn't calculated, but taken as 0.1 eV. The transitions between bands are smeared by 0.1 eV, and their lifetimes, which would smooth peaks and dips, are left out.", "A reflectance is a flat surface's at normal incidence, and the colour is that of its mirror reflection in daylight. They and ε are means over polarisations. The film is free-standing and has that mean ε, and the sunlight is AM1.5G. The sphere is far smaller than the wavelength, and a value for a range is a mean over photon energy. The dip is the lowest clear local minimum from 390 to 750 nm, and its place is only rough.", "r²SCAN+rVV10 misplaces the f levels of La, so the transitions from or to them are unreliable.", "The lowest plasmon is taken as the first energy at which ε₁ rises through zero with an ε₂ under 2, or under 5 if that zero is sharp. The strongest peak of energy loss can lie far higher. Over 8 eV ε₁ often grazes zero, so the plasmon can be many eV wide, and another zero could have counted. Its energy hasn't been tested against measurement."], "structure": {"cell": {"a": 7.467, "b": 4.234, "c": 7.504, "beta": 109.48}, "sites": [["La", "2m", 0.2604, 0, 0.756], ["La", "2n", 0.251, 0.5, 0.2447], ["Au", "1a", 0, 0, 0], ["Se", "1f", 0, 0.5, 0.5], ["Se", "1g", 0.5, 0, 0.5], ["S", "1e", 0.5, 0.5, 0]], "relaxed_in": "r²SCAN+rVV10", "starting_structure": "a calculated one from the Alexandria database"}, "values": {"unscreened_plasma_energy_of_free_electrons_eV": 2.7, "least_unscreened_plasma_energy_over_polarisations_eV": 2.23, "polarisation_of_plasmon_and_onset": "in the direction in which the crystal conducts best", "lowest_plasmon_eV": 11.78, "interband_onset_eV": null, "reflectance_percent": {"450 nm": 17, "550 nm": 23, "633 nm": 47, "650 nm": 50}, "permittivity_at_633_nm": {"ε1": -2.8, "ε2": 4.8}, "dip_in_reflectance": {"wavelength_nm": 470, "reflectance_percent": 17}, "interband_ε2": {"0.5 eV": 41, "0.75 eV": 32, "1 eV": 26, "1.25 eV": 18, "1.5 eV": 13, "2 eV": 4.3, "3 eV": 3.9, "5 eV": 6.3}, "plasmonic_quality_−ε1/ε2_at_633_nm": 0.58, "colour_CIELAB": {"L*": 59, "a*": 21, "b*": 17, "C*": 27}, "sunlight_absorbed_by_an_opaque_piece_percent": 53, "daylight_through_a_10_nm_film_percent": 69, "width_of_hyperbolic_range_eV": 0.0, "absorption_of_a_small_sphere_in_water_um2_per_um3": {"400 to 700 nm": 26, "700 to 1350 nm": 10}, "mean_interband_ε2_from_800_to_2500_nm": 25}, "ground_state": {"method": "r²SCAN+rVV10", "program": "dft", "energy_above_hull_meV_per_atom": 46, "magnetic_order": "none"}, "notes_on_the_results": {"notes": ["The free electrons' plasma energy is 2.70 eV (3.3 at 48° from c, 2.4 along b and 2.2 at 28° from a). The plasmon is given for light polarised in the direction in which the crystal conducts best. That polarisation's ε₁ first rises through zero at 2.23 eV, but with an ε₂ of 3.2 that is too damped to count as a plasmon. With such a loss a zero counts only if its width is under a fifth of its energy, and this one's width is 0.73 eV. The lowest zero that is sharp, or has little loss, is the plasmon at 11.78 eV.", "Up to 8 eV, the mean ε₂ of the transitions between bands has a local peak of 8.8 at 5.4 eV. For light polarised in the direction in which the crystal conducts best, the ε₂ of the transitions between bands is already over 1 at 0.3 eV, the lowest energy that is looked at, so no onset is given. A clear window, in which it stays under 1 just above the plasmon, is looked for only where the plasmon lies under 5 eV.", "At 633 nm, by axis, ε is −3.5 + 4.5i nearly perpendicular to the ab plane, −3.0 + 5.7i at 9° from a and −1.9 + 4.1i along b. Depending on the polarisation, the reflectance runs from 41 to 52%, a contrast of 11 points.", "Between 0.5 and 5 eV, a small sphere of it in water absorbs with its most prominent peak at 2.03 eV, where its cross-section for each volume is 45 μm² per μm³ and ε is −2.5 + 3.7i for the polarisation that absorbs most. The sphere's plasmon needs ε₁ near −3.5 and a small ε₂.", "From 0.3 eV, the lowest energy that is looked at, to 1.15 eV, ε₁ is negative for one polarisation and positive for another, and that is the widest of several such stretches. But to count as hyperbolic it has to be larger in size than ε₂ in both, and no such range is 0.05 eV wide. Within that stretch it comes nearest at 0.66 eV, where ε is −12 + 26i at 47° from c and 13 + 27i at 28° from a."]}, "run_times": {"this_property": ["r²SCAN+rVV10 single point with independent-particle optics (8 atoms, 250 k-points, 161 bands, k·p interpolation between the k-points): 55 s on 16 vCPUs (AMD EPYC)."]}}